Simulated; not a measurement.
{"formula": "Pb4Zr3TiO12", "space_group": "P1", "property": "point defect", "of": {"defect": "Nb on Ti's site"}, "method": {"name": "DD-RSH-CAM supercell at one k-point, with the atoms held where r²SCAN left them after a search in PBEsol, and corrected for its size", "program": "VASP 6.6.1, with our DFT code for the band gap and the permittivities, and pydefect 0.10.1 for the correction", "known_error": "Seventeen donors' levels were 0.19 eV from measured ones on average, but the six deeper than 0.1 eV were 0.4 off and the worst 1.7."}, "notes": ["Charges from +1 to −1 were calculated, in a supercell of 60 atoms whose images lie 10.1 Å apart. There, at one mean-value k-point, away from Γ, VASP relaxed eleven defect structures with PBEsol, and then, with r²SCAN, the best at each charge that the defect held. A relaxation stops, often at its first step in the second functional, once it is predicted to gain under 4 meV more in the first or 8 meV in the second, and that gain is counted. One that runs out of steps may have up to 50 meV left. The size correction (after Kumagai and Oba) uses a static permittivity of 36 to 136 by axis.", "Only the nearest neighbours are listed, so longer bonds may be left out.", "The remaining notes are on the crystal's structure and ground state.", "In a wide-gap oxide of Ti, V, Nb, Ta, Mo or W, the gap in r²SCAN is typically 0 to 15% below the measured edge of absorption, by our tests.", "With spin–orbit coupling a gap in r²SCAN is usually too narrow, so it needn't be nearer the real one than the gap without."], "caution": "Some of these results are doubtful; see the notes after them.", "values": {"host_band_gap_eV": 4.45, "stable_charges": null, "transition_levels": [{"charges": "+1/0", "above_valence_band_eV": null, "below_conduction_band_eV": null}]}, "structure": {"cell": {"a": 5.81, "b": 5.876, "c": 10.075, "alpha": 73.4, "beta": 90.15, "gamma": 60.12}, "sites": [["Pb", "1a", 0, 0, 0], ["Pb", "1a", 0.2376, 0.5019, 0.7444], ["Pb", "1a", 0.4798, 0.0087, 0.476], ["Pb", "1a", 0.7277, 0.5178, 0.2364], ["Zr", "1a", 0.1369, 0.6946, 0.3721], ["Zr", "1a", 0.6442, 0.6903, 0.8777], ["Zr", "1a", 0.892, 0.1885, 0.6255], ["Ti", "1a", 0.3901, 0.1994, 0.1219], ["O", "1a", 0.0122, 0.8871, 0.5159], ["O", "1a", 0.0321, 0.3847, 0.0228], ["O", "1a", 0.0361, 0.3901, 0.4848], ["O", "1a", 0.2971, 0.8864, 0.7402], ["O", "1a", 0.3059, 0.9024, 0.2602], ["O", "1a", 0.3111, 0.3876, 0.2541], ["O", "1a", 0.5038, 0.9061, 0.0148], ["O", "1a", 0.5144, 0.39, 0.5116], ["O", "1a", 0.5263, 0.3901, -0.0004], ["O", "1a", 0.7748, 0.9036, 0.2382], ["O", "1a", 0.8227, 0.8853, 0.7706], ["O", "1a", 0.82, 0.3858, 0.7708]], "relaxed_in": "r²SCAN", "starting_structure": "a calculated one from the Materials Project"}, "ground_state": {"method": "r²SCAN", "program": "our DFT code", "energy_above_hull_meV_per_atom": 35, "magnetic_order": "none"}, "notes_on_the_results": {"notes": ["VASP then ran DD-RSH-CAM on two of the defect's structures and on the perfect cell, with the atoms held. Those are the states that were stable in r²SCAN or might become so, with any other spin that lay lowest in PBEsol but that neither of the two could hold, and the hybrid hasn't tested any other charge. The valence-band top is the perfect cell's highest level, moved by r²SCAN's step from its k-point to the true top, and the gap of 4.4 eV is DD-RSH-CAM's by our DFT code. These values leave out spin–orbit coupling, which narrows the ground state's gap by 0.10 eV. DD-RSH-CAM's share of exact exchange falls from 100% at short range to 17% at long range, which is the inverse of the crystal's electronic permittivity, and is half way between at 0.4 Å. Where a band edge is made of d levels whose shell isn't full, DD-RSH-CAM's gap can be far too wide: by 1 to 3 eV in the monoxides from MnO to NiO (Liu et al., 2020, J. Phys.: Condens. Matter 32, 015502). In our tests it is 0.7 eV too wide in TiO₂, whose shell is empty, and in LiCoO₂, whose cobalt has no moment, it is 6.5 eV where HSE06 gives 4.2.", "The study in r²SCAN has these doubts. An electron traps itself beside it by 0.65 eV, and in the perfect crystal by 0.60 eV, so the defect hardly binds it, and the energy and levels at a charge of 0 aren't counted. The hybrid ran only on its structures, so a level beside a charge of 0 isn't settled here either.", "As the Fermi level rises through the gap, the defect's charge seems to go from +1 to 0. (+1/0) isn't settled, and came out 3.19 eV above the valence-band top and 1.26 eV below the conduction-band bottom. No negative state was found to be stable in the gap (but no starting structure put a second electron into the first one's distortion).", "Counting from the valence-band top, the study from r²SCAN's energies, in HSE06's gap of 4.0 eV, has (+1/0) at 3.32 eV. That puts (+1/0) 0.65 eV below HSE06's conduction-band bottom. That study's energy at a charge of 0 isn't plain r²SCAN's, whose self-interaction tends to spread a carrier. The trapped electron's energy is taken from its orbital, as calculated in the same structure without that carrier. Not all of that study's levels are settled.", "At a charge of +1, it has 6 O at 1.94 to 2.12 Å, where Ti had 6 O at 1.87 to 2.17 Å. At a charge of 0, with one unpaired electron and 96% of the atoms' spin on one Ti, it has 6 O at 1.94 to 2.10 Å, where Ti had 6 O at 1.87 to 2.17 Å.", "At a charge of 0, DD-RSH-CAM leaves a force of 1.4 eV/Å, net of any in the perfect cell, on an atom, so that state might gain up to some tenths of an eV by relaxing. With self-interaction taken out, the study in r²SCAN traps an electron 0.65 eV from the conduction-band bottom, at a charge of 0. Methods can differ by half an eV or more on such a carrier, even on one structure.", "Where Nb has a partly filled d or f shell, its levels are less sure, since its structures and spins come from semilocal functionals, and a hybrid too can misplace such a shell. At a charge of −1 the extra electrons spread widely from each of the search's usual starting structures that settled in PBEsol, whose conduction band lies too low. So four distorted starting structures were relaxed again at a k-point where that band lies 0.13 eV higher. None gave a settled structure with those electrons localised in the gap. A DX centre isn't ruled out.", "Another form of this crystal is 4 meV per atom lower, so this one may be unstable to a distortion that this supercell can't hold."]}, "run_times": {"this_property": ["Our DFT code, r²SCAN DFPT permittivity and Born charges with their ground state (20 atoms, 32 k-points, further k-points of its own for the field's response): 74 s on 16 vCPUs (AMD EPYC).", "Our DFT code, RPA@r²SCAN dielectric matrix at one q-point with its ground state (20 atoms, 4 k-points, 1,174 empty bands, 150 eV screening cutoff): 74 s on 16 vCPUs (AMD EPYC).", "Our DFT code, DD-RSH-CAM single point (20 atoms, 24 k-points): 2.2 min on 16 vCPUs (AMD EPYC).", "Our DFT code, DD-RSH-CAM's screened stand-in single point with band energies (20 atoms, 24 k-points, bands at 3 k-points): 2.9 min on 16 vCPUs (AMD EPYC).", "Our DFT code, r²SCAN single point (20 atoms, 32 k-points): 38 s on 4 vCPUs (Intel Xeon).", "Our DFT code, HSE06 single point with band energies (20 atoms, 24 k-points, bands at 3 k-points): 2.1 min on 16 vCPUs (AMD EPYC).", "Our DFT code, r²SCAN single point with band energies (20 atoms, 75 k-points, bands at 4 k-points): 14 s on 16 vCPUs (AMD EPYC).", "Our DFT code, r²SCAN DFPT Γ-point phonons, permittivity and Born charges with their ground state (20 atoms, 32 k-points, further k-points of its own for the field's response): 1.8 min on 16 vCPUs (AMD EPYC).", "Our DFT code, r²SCAN DFPT Γ-point phonons with their ground state (20 atoms, 140 k-points): 4.0 min on 16 vCPUs (AMD EPYC).", "pydefect, finite-size charge corrections, 18 runs: 1 to 3 s each on 4 vCPUs (AMD EPYC), summing to 33 s.", "Its runs, timed or not, include those on the perfect crystal, and the semilocal search for the defect's structures."]}}